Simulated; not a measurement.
{"formula": "Ni3Pt2", "space_group": "R-3m", "property": "electric field gradients and quadrupole couplings", "method": {"name": "r²SCAN", "program": "our DFT code", "known_error": "These runs use our DFT code's usual PAW data, as the ground state did."}, "notes": ["The gradients are for atoms at rest. Vzz is the tensor's principal value of largest size. A coupling is the size of eQVzz/h, for the isotope's tabulated quadrupole moment Q (Stone, IAEA, INDC(NDS)-0833, 2021). A site's number counts its element's sites in the structure's order.", "Spin–orbit coupling is left out, which can move the gradients at and beside Pt. In our tests it moved some heavy elements' by next to nothing, and Bi's in Bi₂Se₃ by over half.", "We haven't compared a gradient at Pt with measurement, so the known error doesn't cover it.", "The remaining notes are on the crystal's structure and ground state.", "r²SCAN can give a metal moments that are too large, or that the real one lacks, and can choose the wrong order."], "caution": "Some of these results are doubtful; see the notes after them.", "structure": {"cell": {"a": 2.67, "c": 31.325}, "sites": [["Ni", "3a", 0, 0, 0], ["Ni", "6c", 0, 0, 0.1967], ["Pt", "6c", 0, 0, 0.4012]], "relaxed_in": "r²SCAN", "starting_structure": "a calculated one from the Alexandria database"}, "values": {"sites": {"Ni1": {"Vzz_1e21_V_per_m2": -2.11, "asymmetry": 0.0, "isotope": "61Ni", "quadrupole_coupling_size_MHz": 8.25, "highest_NQR_line_MHz": 4.13}, "Ni2": {"Vzz_1e21_V_per_m2": -2.19, "asymmetry": 0.0, "isotope": "61Ni", "quadrupole_coupling_size_MHz": 8.56, "highest_NQR_line_MHz": 4.28}, "Pt": {"Vzz_1e21_V_per_m2": 6.64, "asymmetry": 0.0, "Vzz_axis": "along c"}}}, "ground_state": {"method": "r²SCAN", "program": "our DFT code", "energy_above_hull_meV_per_atom": 64, "magnetic_order": "ferromagnetic"}, "notes_on_the_results": {"notes": ["The gradient at Pt is what is left of large parts that cancel.", "The gradient at Ni1 and Ni2 is less sure than the known error says. In our repeats of gradients over 0.3 × 10²¹ V/m² that passed our other checks, our DFT code's and VASP's sizes differed by over a quarter at 17 of 48 sites of Ni, against 4% of the sites of most other elements.", "At Ni1 and Ni2, a coarser mesh of k-points may change the gradient by up to a quarter, or by 0.04 × 10²¹ V/m² where it is small.", "The gradients are those of the magnetic state, whose order, uneven filling of the orbitals or slight distortion can give a site a gradient or an asymmetry that the structure's symmetry forbids. Where it makes a site's atoms differ, the largest is given. Vzz runs from +4.01 to +6.64 at Pt and from −2.19 to +1.46 at Ni2. An NQR line leaves out the hyperfine field of that order, which would split it.", "The remaining notes are on the crystal's structure and ground state.", "Another structure of this formula, one from Alexandria in space group P-1, lies 26 meV per atom below the crystal."]}, "run_times": {"this_property": ["Our DFT code, r²SCAN single point with electric field gradients (5 atoms, 6,534 k-points, spin-polarised): 65 s on 16 vCPUs (Intel Xeon).", "Our DFT code, r²SCAN single point with electric field gradients on a coarser k-mesh as a check (5 atoms, 3,125 k-points, spin-polarised): 2.4 min on 4 vCPUs (Intel Xeon).", "Together these used 27 vCPU-minutes."]}}